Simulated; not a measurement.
{"formula": "BiNi2SbO6", "space_group": "R3", "property": "relaxed structure and formation energy", "method": {"name": "r²SCAN+U (U = 2.4 eV on Ni)", "program": "dft", "known_error": "On oxides and halides with a U in our tests, it missed measured formation enthalpies by 0.03 eV per atom and volumes by 1% on average. Its competing phases and elements may have used any of our builds. Put on one zero, their energies agreed within 0.13 meV per atom in nine of ten, but about one magnetic run in fifty ended in another state."}, "notes": ["A learned potential took the relaxation's first steps, and DFT finished it. No distortion of lower symmetry was looked for, except any that an order of spins or orbitals brings, so the crystal may be unstable against one.", "The values with spin–orbit coupling rest on a further run, with no atom moved and the spins started along c. All the others leave it out. In our tests on four compounds of Pb, formation energies lay 0.12 eV per atom below measured enthalpies on average without the coupling, and 0.03 below with it.", "The hull is built from a list of measured and predicted phases of these elements, in the same method. Most of those were relaxed by a learned potential and then loosely by DFT, which in a few left the potential's cell as it was.", "The energies of the metals with a U, and of O₂, F₂ and Cl₂, each have a shift that is fitted to measured formation enthalpies.", "A label such as Ni1 counts that element's sites, in the structure's order.", "Our list of phases has no other structure of this formula, so none was compared.", "In our tests on oxides of divalent Mn or Ni, the gap in r²SCAN with a U was mostly too narrow, by up to 1.8 eV.", "With spin–orbit coupling a gap in r²SCAN+U is usually too narrow, so it needn't be nearer the real one than the gap without.", "r²SCAN+U can choose the wrong magnetic order, or give one to a crystal that really has none."], "structure": {"cell": {"a": 5.339, "c": 14.487}, "sites": [["Bi", "3a", 0, 0, 0], ["Ni", "3a", 0, 0, 0.2098], ["Ni", "3a", 0, 0, 0.7193], ["Sb", "3a", 0, 0, 0.5174], ["O", "9b", 0.0038, 0.3419, 0.7891], ["O", "9b", 0.0771, 0.7138, 0.2779]], "relaxed_in": "r²SCAN+U (U = 2.4 eV on Ni)", "before_relaxation": {"source": "a calculated one from the Alexandria database", "space_group": "R3", "cell": {"a": 5.398, "c": 14.632}, "sites": [["Bi", "3a", 0, 0, 0], ["Ni", "3a", 0, 0, 0.2097], ["Ni", "3a", 0, 0, 0.7187], ["Sb", "3a", 0, 0, 0.5158], ["O", "9b", 0.005, 0.3443, 0.7866], ["O", "9b", 0.0749, 0.7105, 0.2759]]}}, "values": {"formation_energy_eV_per_atom": -1.399, "energy_above_hull_meV_per_atom": 63, "band_gap_eV": 2.87, "gap_is_direct": false, "least_direct_gap_eV": 2.95, "density_g_per_cm3": 7.58, "volume_Å3_per_atom": 11.92, "magnetic_order": "ferrimagnetic", "kind_of_order_is_decided_in_this_method": true, "net_moment_μB_per_formula_unit": 0.0, "formation_energy_with_spin_orbit_eV_per_atom": -1.344, "band_gap_with_spin_orbit_eV": 2.64, "dimensions_of_bonding": 3, "is_polar": true, "nearest_neighbours_Å": {"Sb–O": 1.99, "Ni–O": 2.03, "Bi–O": 2.26}, "neighbours": {"Bi": "6 O (3 at 2.26 and 3 at 2.49 Å)", "Ni1": "6 O (3 at 2.03 and 3 at 2.16 Å) [NiO₆ octahedron, angles 79 to 98°]", "Ni2": "6 O (3 at 2.08 and 3 at 2.18 Å) [NiO₆ octahedron, angles 74 to 98°]", "Sb": "6 O (3 at 1.99 and 3 at 2.03 Å) [SbO₆ octahedron, angles 80 to 101°]", "O1": "1 Sb at 1.99 Å, 2 Ni at 2.08 and 2.16 Å and 1 Bi at 2.49 Å", "O2": "2 Ni at 2.03 and 2.18 Å, 1 Sb at 2.03 Å and 1 Bi at 2.26 Å"}, "shortest_distances_of_other_pairs_Å": {"Ni–Sb": 2.93, "Bi–Ni": 3.04, "Bi–Sb": 3.77, "Ni–Ni": 3.83}, "lowest_mixture_of_other_formulas": [{"formula": "BiSbO4", "space_group": "C2/c", "share_of_atoms": 0.6, "formation_energy_eV_per_atom": -1.614, "structure_is_from": "the Materials Project"}, {"formula": "NiO", "space_group": "Fm-3m", "share_of_atoms": 0.4, "formation_energy_eV_per_atom": -1.234, "structure_is_from": "the Materials Project"}], "energy_above_that_mixture_meV_per_atom": 63}, "notes_on_the_results": {"notes": ["Through its 6 O, Bi shares a face with 1 Ni, edges with 3 Ni, and corners with 3 Ni and 6 Sb. Through its 6 O, Ni1 shares a face with 1 Bi, edges with 3 Sb, and corners with 3 Bi and 6 Ni (Ni–O–Ni 130 to 145°). Through its 6 O, Ni2 shares a face with 1 Sb, edges with 3 Bi, and corners with 6 Ni (Ni–O–Ni 130 to 145°) and 3 Sb. Through its 6 O, Sb shares a face with 1 Ni, edges with 3 Ni, and corners with 6 Bi and 3 Ni.", "The formation energy is relative to rhombohedral Bi, Ni's fitted energy, rhombohedral Sb and O₂'s fitted energy.", "Its opposed Ni moments are equal, as in an antiferromagnet, and it counts as ferrimagnetic only because no symmetry relates their sites.", "Occupations of the d shells' natural orbitals, out of 1 for each spin, with U = 2.4 eV on Ni: Ni1, majority 1.00 × 2, 0.99 × 3 and minority 1.00 × 2, 0.99, 0.15 × 2; Ni2, majority 1.00 × 3, 0.99 × 2 and minority 1.00 × 3, 0.14 × 2.", "The band gap is indirect, from a point near k = (0.04, 0.24, 1.47) to the zone-boundary point k = (0, 0, 1.5). Both edges of the gap belong to the spin of the positive moments. The least direct gap within one spin lies at a point near k = (0.18, −0.15, 1.44). Here k is in the reciprocal axes of the conventional cell."]}, "run_times": {"relaxation_and_ground_state": ["The learned potential PET-OMat, first guess at the structure, which DFT may not use (10 atoms): 10 s on 4 vCPUs (AMD EPYC).", "r²SCAN+U single point, 8 runs: from 7 s (10 atoms, 4×4×4 k-mesh, light settings) to 36 s (10 atoms, 7×7×7 k-mesh, spin-polarised) on 4 vCPUs (AMD EPYC), summing to 2.4 min.", "r²SCAN+U single point, 4 runs (20 atoms, 32 k-points, spin-polarised, light settings): 8 to 15 s each on 16 vCPUs (AMD EPYC), summing to 42 s.", "r²SCAN+U relaxation, 2 runs (10 atoms, 98 k-points, spin-polarised): 11 s (7 steps) and 13 s (5 steps) on 16 vCPUs (AMD EPYC).", "r²SCAN+U single point with band energies, 3 runs (10 atoms, 7×7×7 k-mesh, spin-polarised): from 15 s (bands at 37 k-points) to 21 s (bands at 92 k-points) on 16 vCPUs (AMD EPYC), summing to 55 s.", "r²SCAN+U single point with band energies (10 atoms, 4×4×4 k-mesh, bands at 17 k-points, spin-polarised): 17 s on 4 vCPUs (AMD EPYC).", "r²SCAN+U+SOC single point with band energies, 2 runs (10 atoms, 4×4×4 k-mesh): 53 s (bands at 17 k-points) and 3.0 min (with a search for the band edges over many further k-points) on 16 vCPUs (AMD EPYC).", "Together these used 1.7 vCPU-hours."]}}